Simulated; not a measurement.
{"material": "I-42m V₃S(110) on Im-3m W(100)", "family": "joints between two conductors", "design": {"substrate": "W", "film": "V3S", "fit": 1}, "method": "One abrupt interface between two stoichiometric slabs in vacuum, at 0 K, with the film strained to the substrate. Indices are on the axes of each space group's standard setting. Each crystal was relaxed beforehand in r²SCAN+rVV10 in VASP. The learned potential PET-MAD ranked its faces and endings, and with D3 chose the arrangement, and but for magnetic metals and some other magnets set the film's thinning and inner displacements and each slab's far face, which DFT holds as they are. r²SCAN+rVV10 in our DFT code (PAW, 480 eV, dipole correction) relaxed up to 6 Å on each side of the interface, and the same atoms of each slab alone, for up to three pairs of endings. The values are those of the pair with the highest work of separation less the cost of its two cuts, which is the potential's less what the bare slabs gain in DFT.", "check_against_measurements": {"summary": "The works were compared with published values for 30 pairs. The 6 pairs of solid elements, whose values rest on estimated surface energies, were 0.27 J/m² off (root mean square), but the 24 of a metal on a carbide, nitride or boride, mostly measured as liquid drops and then raised by 28% (the median by which the solid metals' calculated surface energies exceed their liquids' measured surface tensions), were 1.3 J/m² too high on average, and their differences hardly beat predicting none (1.15 against 1.26 J/m²). The work functions of 41 faces, nearly all of elements, were 0.31 eV off, and 0.11 eV too low on average. Works between other compounds, and the distance, are unchecked. About a fifth of the library was added after this comparison: most of its magnets, ordered alloys and semimetals, every crystal of over 24 atoms, and those with Pr, Nd or a noble gas.", "properties": {"work of separation": {"bar": "missed, with an error in a change of 1.18 J/m², against a bar of 0.45 and 1.44 for predicting no change", "least_change_taken_as_resolved": "1.45 J/m²"}, "contact potential": {"bar": "missed, with an error in a change of 0.41 eV, against a bar of 0.30 and 0.82 for predicting no change", "least_change_taken_as_resolved": "0.45 eV"}}}, "warnings": ["Nothing tests how far the two crystals would react in time, or whether this interface could be grown. Other faces, endings or oxygen contents can give very different values."], "substrate": {"formula": "W", "space_group": "Im-3m", "lattice_lengths_A": [3.159, 3.159, 3.159], "face": "(100)", "cells_in_the_ending": 1, "outer_planes_before_relaxing": "W, W at 1.6 Å", "bare_work_function_eV": 4.43}, "film": {"formula": "V3S", "space_group": "I-42m", "lattice_lengths_A": [9.382, 9.382, 4.521], "face": "(110)", "cells_in_the_ending": 1, "outer_planes_before_relaxing": "V₃, S₂ at 0.7 Å, V at 1.4 Å, V₄ at 2.7 Å", "on_the_relaxed_bare_face": "each element's outermost atom lies at a depth of 0.0 Å for V and 0.1 Å for S", "note": "The lattice lengths are the unstrained crystal's, and the bare levels the strained film's.", "bare_work_function_eV": 3.55}, "fit": "1 cell of V₃S(110) on 3 of W(100), with [001] along [01-1], in 29.9 Å² and 56 atoms; the film is strained by +1.0% and −1.2% in the plane and +0.4% along its normal", "values": {"work_of_separation_J_per_m2": 5.93, "shortest_distance_across_A": 2.47, "contact_potential_eV": -0.88}, "standard_errors": {}, "definitions": {"work_of_separation_J_per_m2": "The energy to part the interface into two relaxed slabs, with the film still strained.", "shortest_distance_across_A": "The shortest distance between an atom of the substrate and one of the film.", "contact_potential_eV": "The film's work function less the substrate's, on the bare faces that join."}, "search": ["the learned potential PET-MAD, with D3's dispersion, relaxed 32 placings, and has a work of separation of 6.40 J/m² for this one", "V₃S ends, before relaxing and in one cell of its face, in V₃, S₂ at 0.7 Å, V at 1.4 Å, V₄ at 2.7 Å"], "other_endings": [], "bonding": "shortest distance across 2.47 Å (V–W, the film's atom first); contacts within 1.17 times their covalent radii and 0.7 Å of both atoms' shortest: V–W 53.4 per nm² at 2.47–3.17 Å, S–W 6.7 per nm² at 2.48 Å", "structure": {"cell_A": [[3.159, 3.159, 0.0], [-6.318, 3.159, 0.0], [0.0, 0.0, 38.4]], "symbols": "W W W W W W W W W W W W W W W W W W W W W W W W V V V S S V V V V V V S S V V V V V V S S V V V V V V S S V V V", "substrate_atoms": 24, "positions_from_the_learned_potential_A": [[-1.57, 4.74, 7.19], [-6.32, 3.16, 8.58], [-1.58, 4.74, 10.23], [-6.32, 3.16, 11.78], [-1.58, 4.74, 13.37], [0.0, 0.0, 14.94], [-1.58, 4.75, 16.52], [-3.14, 3.19, 18.03], [-4.73, 4.74, 7.19], [0.0, 3.16, 8.58], [-4.74, 4.74, 10.23], [0.0, 3.16, 11.78], [1.58, 1.58, 13.38], [0.0, 3.16, 14.94], [1.57, 1.58, 16.54], [3.13, 3.14, 18.11], [-1.57, 1.58, 7.19], [-3.16, 3.16, 8.58], [-1.58, 1.58, 10.23], [-3.16, 3.16, 11.78], [-1.58, 1.58, 13.37], [-3.16, 3.16, 14.93], [-1.57, 1.58, 16.53], [0.03, 3.18, 18.06], [-3.72, 5.55, 31.21], [0.21, 3.49, 30.9], [-2.62, 3.17, 30.9], [-0.94, 1.52, 31.09], [-1.44, 5.17, 31.09], [-5.16, 4.12, 30.12], [1.81, 3.38, 28.86], [-2.73, 4.76, 28.87], [-0.78, 2.71, 28.85], [-3.4, 2.17, 28.86], [-5.12, 4.14, 27.63], [-1.46, 5.1, 26.91], [-0.99, 1.5, 26.91], [-2.71, 3.17, 26.5], [0.23, 3.42, 26.5], [-3.58, 5.69, 26.23], [-5.16, 4.11, 24.89], [-1.35, 1.84, 24.61], [-1.14, 4.76, 24.59], [0.56, 3.08, 24.2], [-3.03, 3.48, 24.11], [-3.59, 5.7, 23.49], [0.2, 1.78, 22.28], [-4.44, 3.22, 22.25], [-2.36, 1.32, 22.36], [-1.71, 3.79, 22.2], [-3.6, 5.83, 21.03], [-3.12, 3.41, 20.46], [0.23, 3.23, 20.53], [-1.41, 4.83, 19.66], [-1.48, 1.75, 19.73], [1.33, 1.36, 19.6]], "relaxed_positions_A": [[-1.57, 4.74, 7.19], [-6.32, 3.16, 8.58], [-1.58, 4.74, 10.23], [-6.32, 3.16, 11.78], [-1.58, 4.74, 13.38], [-0.01, -0.0, 14.95], [-1.58, 4.75, 16.53], [-3.14, 3.18, 18.04], [-4.73, 4.74, 7.19], [0.0, 3.16, 8.58], [-4.74, 4.74, 10.23], [0.0, 3.16, 11.78], [1.58, 1.58, 13.37], [0.0, 3.16, 14.94], [1.57, 1.57, 16.53], [3.12, 3.12, 18.11], [-1.57, 1.58, 7.19], [-3.16, 3.16, 8.58], [-1.58, 1.58, 10.23], [-3.16, 3.16, 11.78], [-1.58, 1.58, 13.38], [-3.16, 3.16, 14.94], [-1.58, 1.58, 16.53], [0.01, 3.18, 18.04], [-3.84, 5.66, 31.28], [0.1, 3.59, 30.97], [-2.74, 3.27, 30.97], [-1.06, 1.62, 31.15], [-1.56, 5.27, 31.16], [-5.27, 4.22, 30.19], [1.69, 3.49, 28.93], [-2.85, 4.87, 28.93], [-0.89, 2.81, 28.92], [-3.52, 2.28, 28.92], [-5.24, 4.25, 27.7], [-1.58, 5.2, 26.98], [-1.11, 1.6, 26.97], [-2.83, 3.27, 26.57], [0.11, 3.52, 26.57], [-3.69, 5.79, 26.29], [-5.27, 4.21, 24.95], [-1.47, 1.93, 24.66], [-1.24, 4.85, 24.66], [0.42, 3.18, 24.2], [-3.15, 3.59, 24.2], [-3.7, 5.78, 23.53], [0.11, 1.82, 22.3], [-4.51, 3.28, 22.3], [-2.48, 1.37, 22.31], [-1.8, 3.85, 22.31], [-3.61, 5.87, 21.09], [-3.12, 3.4, 20.51], [0.24, 3.21, 20.51], [-1.43, 4.82, 19.69], [-1.51, 1.75, 19.69], [1.36, 1.36, 19.58]], "largest_force_eV_per_A": 0.025}, "run_times": ["structure search with the learned potential PET-MAD and D3 (56 atoms): 92 s on 16 vCPUs (AMD EPYC).", "r²SCAN+rVV10 relaxation of a slab in our DFT code, 3 runs (24 to 56 atoms): 81 to 485 s each on 16 vCPUs (Intel Xeon).", "r²SCAN+rVV10 single point of a slab in our DFT code, 3 runs (24 to 56 atoms): 45 to 176 s each on 16 vCPUs (Intel Xeon)."]}